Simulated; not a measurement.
{"formula": "Cu4Al", "space_group": "P2_13", "property": "lattice thermal conductivity", "of": {"temperature_K": 600}, "method": {"name": "the phonons' Boltzmann equation with three-phonon, four-phonon and isotope scattering but none by electrons, and wave-like tunnelling between branches, on forces from r²SCAN", "program": "The DFT code, phono3py 4.13 and FourPhonon 1.3, with our own scripts for the force constants", "known_error": "In our test on six metals, against the lattice's part in published calculations that have the electrons' scattering, three came within 15% and three were about 2 to 4 times too high, and four carbides and nitrides that we checked for their high values were 4 to 9 times too high."}, "notes": ["The conductivity is a mean over directions, for the perfect lattice as it is at 0 K, whether or not that survives to this temperature.", "The force constants were fitted to the forces in 70 randomly displaced supercells, without the long-range forces of Born charges, which need a gap.", "In r²SCAN the crystal has no gap, or one of under 0.1 eV. Heat that electrons carry, which is most of a good metal's, is left out, and so is their scattering of phonons. In our test, InAs, InSb and black phosphorus, whose calculated gaps are under 0.1 eV, came within 13% of their measured conductivities. Cu, TiC and θ-TaN came within 15% of the lattice's part in published calculations that have that scattering, but W was 4 times as high. Al was about 2 to 3.5 times as high as published even without it.", "The strongest bonds set the cubic forces' share, which says little of a loosely held atom.", "The carriers' medians are weighted by the heat that each mode carries, and that of the free path needn't be the product of the other two. These medians follow whichever modes still carry the heat, so more scattering can raise them.", "Branches are counted from the lowest at each wavevector.", "The phonons' mesh has 343 wavevectors, and a listed mode's share of the heat is that of all its equivalent wavevectors together. The modes nearest Γ also stand for the longer waves that the mesh misses, so their shares, and those of the lowest frequencies, depend on the mesh.", "Tunnelling between branches is in the conductivity, and is left out of the shares of the heat and of the medians. Tunnelling isn't calculated again for any figure in grains, with one isotope or without four-phonon scattering.", "The grains' walls are taken to scatter every phonon.", "The heat capacity and the diffusivity too are the vibrations' alone.", "The supercells' electrons are smeared by 0.2 eV, which weakens any anomaly that comes from the Fermi surface.", "Wavevectors q are in the reciprocal axes of the conventional cell.", "The remaining notes are on the crystal's structure and ground state.", "A real form can lie above another if it is made at high pressure or temperature. DFT can also misrank two forms, as r²SCAN puts rutile above anatase, and hcp Co above bcc."], "caution": "Some of these results are doubtful; see the notes after them.", "values": {"conductivity_W_per_m_K": 1.1, "isotopically_pure_conductivity_W_per_m_K": 1.1, "conductivity_in_100_nm_grains_W_per_m_K": 1.0, "lattice_thermal_diffusivity_mm2_per_s": 0.34, "isochoric_heat_capacity_MJ_per_m3_K": 3.33, "heat_carriers": {"median_free_path_nm": 9.2, "median_speed_km_per_s": 2.5, "median_lifetime_ps": 2.9, "percent_of_heat_capacity_that_carries_half_the_heat": 0.38}, "frequency_below_which_heat_is_carried_cm-1": {"50%": 48, "90%": 120}, "percent_of_heat_by_frequency_cm-1": {"0 to 40": 41, "40 to 60": 26, "60 to 80": 11, "80 to 100": 5, "100 to 120": 7, "120 to 140": 4, "140 to 160": 2, "over 160": 4}, "percent_of_heat_by_branch": {"1": 27, "2": 21, "3": 26, "4": 2, "5": 5, "6": 1, "7 to 60": 18}, "modes_that_carry_the_most_heat": [{"branch": 3, "at": "q = (1/7, 0, 0)", "equivalent_wavevectors": 6, "frequency_cm-1": 39, "speed_km_per_s": 4.9, "lifetime_ps": 9.7, "percent_of_heat": 16.7}, {"branch": 3, "at": "q = (1/7, 1/7, 0)", "equivalent_wavevectors": 12, "frequency_cm-1": 57, "speed_km_per_s": 4.7, "lifetime_ps": 3.2, "percent_of_heat": 8.6}, {"branch": 1, "at": "q = (1/7, 0, 0)", "equivalent_wavevectors": 6, "frequency_cm-1": 22, "speed_km_per_s": 2.9, "lifetime_ps": 9.7, "percent_of_heat": 5.8}, {"branch": 1, "at": "q = (1/7, 1/7, 0)", "equivalent_wavevectors": 12, "frequency_cm-1": 26, "speed_km_per_s": 2.4, "lifetime_ps": 8.2, "percent_of_heat": 5.5}, {"branch": 2, "at": "q = (1/7, 0, 0)", "equivalent_wavevectors": 6, "frequency_cm-1": 23, "speed_km_per_s": 2.9, "lifetime_ps": 8.8, "percent_of_heat": 5.2}, {"branch": 2, "at": "q = (1/7, 1/7, 0)", "equivalent_wavevectors": 12, "frequency_cm-1": 31, "speed_km_per_s": 2.8, "lifetime_ps": 4.6, "percent_of_heat": 4.2}, {"branch": 1, "at": "q = (2/7, 1/7, 1/7)", "equivalent_wavevectors": 24, "frequency_cm-1": 46, "speed_km_per_s": 2.3, "lifetime_ps": 2.6, "percent_of_heat": 2.5}, {"branch": 2, "at": "q = (2/7, 1/7, 1/7)", "equivalent_wavevectors": 24, "frequency_cm-1": 50, "speed_km_per_s": 2.4, "lifetime_ps": 2.2, "percent_of_heat": 2.3}], "heat_capacity_weighted_anharmonic_linewidth_percent_of_frequency": 5.3, "cubic_forces_at_classical_thermal_displacements_percent_of_harmonic": 26, "four_phonon_percent_of_heat_carrying_phonons_scattering": 14, "tunnelling_percent_of_conductivity": 31}, "structure": {"cell": {"a": 6.247}, "sites": [["Cu", "4a", 0.0587, 0.0587, 0.0587], ["Cu", "12b", 0.0493, 0.8748, 0.7023], ["Al", "4a", 0.6899, 0.6899, 0.6899]], "relaxed_in": "r²SCAN", "starting_structure": "a calculated one from the Materials Project"}, "ground_state": {"method": "r²SCAN", "program": "dft", "energy_above_hull_meV_per_atom": 39, "magnetic_order": "none"}, "notes_on_the_results": {"notes": ["The conductivity would be 13% higher without four-phonon scattering, and unchanged in the relaxation-time approximation.", "Our own correction for the longest sound waves, which phono3py's mesh samples poorly, gives 13% of the conductivity.", "At 600 K its phonons are strongly damped. Heat then also shifts their frequencies, which is left out, and can change the value by a third or more.", "A separate calculation of its harmonic spectrum, by frozen waves, found no imaginary mode at its own wavevectors.", "The remaining notes are on the crystal's structure and ground state.", "Another structure of this formula, one built by analogy with a form of CuAu₃Al, in space group P2_1/m, lies 38 meV per atom below the crystal."]}, "run_times": {"this_property": ["Drawing of randomly displaced supercells: 2 s on 4 vCPUs (AMD EPYC).", "r²SCAN single point, 74 runs: from 89 s (60 atoms, 24 k-points) to 76 min (100 atoms, 48 k-points) on 16 vCPUs, summing to 8.9 h.", "phono3py and FourPhonon, phonon Boltzmann transport with three-phonon scattering and randomly sampled four-phonon processes, after a fit of force constants to given forces (20 atoms, 343 three-phonon q-points): 6.3 min on 16 vCPUs (AMD EPYC).", "Together these used 143 vCPU-hours."]}}